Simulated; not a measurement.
{"formula": "MgSnGe2Cl8", "space_group": "P-1", "property": "refractive index and optical absorption", "method": {"name": "r²SCAN+rVV10 by independent particles, moved to HSE06's gap, without excitons, local fields, phonons or spin–orbit coupling", "program": "dft", "known_error": "In our tests on 54 crystals with direct gaps over 1.2 eV, it missed the refractive index measured below the gap by 3% on average, while Abbe numbers were about a quarter too high, and absorption near the edge was often only half the measured."}, "notes": ["Local fields would lower the index and the absorption most for light polarised perpendicular to its layers. In our tests on four layered semiconductors, that index less the one within the layers was 0.2 to 0.6 too high, so a large birefringence may be half the real one, and a small one many times too small or of the wrong sign.", "The onsets share the error of HSE06's gap. In our tests on 31 oxides and halides of Zn, Cd, Ga, In, Ge, Sn or Sb, HSE06's gap was nearly always narrower than the measured one, by 0.55 eV on average.", "Coordinates of k are in the reciprocal axes of the conventional cell.", "The remaining notes are on the crystal's structure and ground state.", "The gap of a halide in r²SCAN+rVV10 is typically 25 to 35% too narrow, by our tests."], "structure": {"cell": {"a": 5.908, "b": 6.652, "c": 8.063, "alpha": 88.38, "beta": 91.74, "gamma": 87.55}, "sites": [["Mg", "1a", 0, 0, 0], ["Sn", "1b", 0, 0, 0.5], ["Ge", "2i", 0.4758, 0.4425, 0.7654], ["Cl", "2i", 0.2104, 0.8209, 0.7863], ["Cl", "2i", 0.2247, 0.315, 0.9603], ["Cl", "2i", 0.2819, 0.8858, 0.2332], ["Cl", "2i", 0.2619, 0.3489, 0.5298]], "relaxed_in": "r²SCAN+rVV10", "starting_structure": "a calculated one from the Alexandria database"}, "values": {"refractive_index_at_long_wavelengths": 2.03, "electronic_permittivity": 4.12, "refractive_index_at_589_nm": 2.11, "refractive_index_at_589_nm_by_polarisation": {"at 28° from a": 2.09, "at 49° from c": 2.11, "at 41° from c": 2.13}, "birefringence_at_long_wavelengths": 0.046, "birefringence_at_589_nm": 0.045, "abbe_number": 17, "onset_of_direct_absorption_at_1_per_μm_eV": 3.84, "onset_above_band_gap_eV": 0.21, "onset_of_direct_absorption_at_10_per_μm_eV": 4.05, "direct_absorption_at_589_nm_per_μm": 0, "efficiency_of_an_ideal_solar_cell_0.5_μm_thick_by_direct_absorption_percent": 0.2}, "ground_state": {"method": "r²SCAN+rVV10", "program": "dft", "energy_above_hull_meV_per_atom": 65, "magnetic_order": "none"}, "notes_on_the_results": {"notes": ["Every transition is moved up by 0.58 eV, which makes the least direct gap 3.83 eV, as in HSE06. The band gap in HSE06 is 3.63 eV, and without phonons nothing is absorbed between the two.", "The transition across r²SCAN+rVV10's least direct gap, at a point near k = (0, 0.13, 0.5), is weak: its Kane energy 2|p|²/m is 0.67 eV, as a mean over polarisations. The first transition at that point whose mean Kane energy is 1 eV or more lies 1.70 eV higher.", "Some polarisation reaches 1 per μm at 3.83 eV, and at 4.10 eV all of them do, a spread of 0.26 eV. The first polarisation lies at 30° from a and the last at 21° from c, 76° apart.", "Up to 11 eV, the mean ε₂, smoothed by 0.1 eV, has a peak of 6.8 at 6.3 eV.", "Spin–orbit coupling, which is left out, narrows the band gap by 0.07 eV, but hardly changes the least direct one."]}, "run_times": {"this_property": ["HSE06 single point with band energies (12 atoms, 20 k-points, bands at 7 k-points): 35 s on 16 vCPUs (Intel Xeon).", "r²SCAN+rVV10 single point with independent-particle optics (12 atoms, 60 k-points, 112 bands, k·p interpolation between the k-points): 27 s on 16 vCPUs (Intel Xeon).", "r²SCAN+rVV10 single point with independent-particle optics (12 atoms, 60 k-points, 1 k-point for the optics, 26 empty bands): 20 s on 16 vCPUs (Intel Xeon).", "Together these used 22 vCPU-minutes."]}}